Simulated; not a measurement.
{"formula": "BiI3", "space_group": "P-31m", "property": "point defect", "of": {"defect": "Mg on Bi's site"}, "method": {"name": "DD-RSH-CAM supercell at one k-point, with the atoms held where r²SCAN+rVV10 left them after a search in PBEsol, and corrected for its size", "program": "VASP 6.6.1, with our DFT code for the band gap and the permittivities, and pydefect 0.10.1 for the correction", "known_error": "Four deep acceptors' levels were 0.4 to 1.2 eV deeper than measured."}, "notes": ["Charges from +1 to −1 were calculated, in a supercell of 48 atoms whose images lie 13.0 Å apart. There, at one mean-value k-point, away from Γ, VASP relaxed twelve defect structures with PBEsol, and then, with r²SCAN+rVV10, the best at each charge that the defect held. A relaxation stops, often at its first step in the second functional, once it is predicted to gain under 4 meV more in the first or 8 meV in the second, and that gain is counted. One that runs out of steps may have up to 50 meV left. The size correction (after Kumagai and Oba) uses a static permittivity of 6.0 to 17.3 by axis.", "VASP then ran DD-RSH-CAM on four of the defect's structures and on the perfect cell, with the atoms held. Those are the states that were stable in r²SCAN or might become so, and the hybrid hasn't tested any other charge. The valence-band top is the perfect cell's highest level, moved by r²SCAN's step from its k-point to the true top, and the gap of 3.3 eV is DD-RSH-CAM's by our DFT code. These values leave out spin–orbit coupling, which narrows the ground state's gap by 1.29 eV. DD-RSH-CAM's share of exact exchange falls from 100% at short range to 16% at long range, which is the inverse of the crystal's electronic permittivity, and is half way between at 0.4 Å.", "This Mg has no valence electron left to give once the defect's charge is −1, so at +1 the further holes are on the host's atoms. Only the nearest neighbours are listed, so longer bonds may be left out.", "The remaining notes are on the crystal's structure and ground state.", "Without spin–orbit coupling, the gap in r²SCAN+rVV10 of a compound of Pb, Bi or Po can be far wider than the real one, as it is in PbTe and Bi₂Te₃.", "With spin–orbit coupling a gap in r²SCAN+rVV10 is usually too narrow, so it needn't be nearer the real one than the gap without."], "caution": "Some of these results are doubtful; see the notes after them.", "values": {"host_band_gap_eV": 3.28, "stable_charges": [1, 0, -1], "further_charges_may_be_stable": true, "transition_levels": [{"charges": "+1/0", "above_valence_band_eV": 0.61, "below_conduction_band_eV": 2.67}, {"charges": "0/-1", "above_valence_band_eV": 0.62, "below_conduction_band_eV": 2.66}]}, "structure": {"cell": {"a": 7.532, "c": 7.001}, "sites": [["Bi", "2c", "1/3", "2/3", 0], ["I", "6k", 0.3336, 0, 0.2572]], "relaxed_in": "r²SCAN+rVV10", "starting_structure": "a calculated one from the Materials Project"}, "ground_state": {"method": "r²SCAN+rVV10", "program": "our DFT code", "energy_above_hull_meV_per_atom": 0, "magnetic_order": "none"}, "notes_on_the_results": {"notes": ["As the Fermi level rises through the gap, the defect's charge goes from +1 to 0, then −1. (+1/0) lies 0.61 eV above the valence-band top and 2.67 eV below the conduction-band bottom. (0/−1) lies 0.62 eV above the valence-band top and 2.66 eV below the conduction-band bottom.", "Counting from the valence-band top, the study from r²SCAN+rVV10's energies, in HSE06's gap of 2.9 eV, has (0/−1) at 0.82 eV. That puts (0/−1) 2.06 eV below HSE06's conduction-band bottom. That study's energy at a charge of 0 isn't plain r²SCAN's, whose self-interaction tends to spread a carrier. The trapped hole's energy is taken from its orbital, as calculated in the same structure without that carrier.", "At a charge of −1, it has 6 I at 2.93 Å, where Bi had 6 I at 3.09 Å. At a charge of 0, with one unpaired electron and 92% of the atoms' spin on two I, it has 6 I at 2.83 to 2.99 Å, where Bi had 6 I at 3.09 Å, and lies 0.3 Å off the site. At a charge of +1, it has 5 I at 2.75 to 2.93 Å, where Bi had 6 I at 3.09 Å (of which 1 I is now 3.89 Å away), and lies 0.7 Å off the site, and one I atom has moved 1.6 Å off its site, and two I have formed a bond of 2.98 Å.", "With self-interaction taken out, the study in r²SCAN traps a hole 0.82 eV from the valence-band top, at a charge of 0. Methods can differ by half an eV or more on such a carrier, even on one structure.", "No starting structure put a second hole into the first one's distortion, so a state with two may lie lower than any here, which would deepen its level or add one.", "The charge 0 is stable by only 0.01 eV, which is within this method's error, so it may not be stable at all. In the study in r²SCAN, the last hole at a charge of +1 is bound hardly more deeply, if at all, than one that traps itself in the perfect crystal, which gains 0.34 eV with its self-interaction avoided. So it may belong or pass to the host, and that charge may not be stable."]}, "run_times": {"this_property": ["Our DFT code, r²SCAN DFPT permittivity and Born charges with their ground state (8 atoms, 4×4×4 k-mesh, further k-points of its own for the field's response): 29 s on 16 vCPUs (AMD EPYC).", "Our DFT code, RPA@r²SCAN dielectric matrix at one q-point with its ground state (8 atoms, 2 k-points, 1,435 empty bands, 150 eV screening cutoff): 63 s on 16 vCPUs (Intel Xeon).", "Our DFT code, DD-RSH-CAM single point (8 atoms, 36 k-points): 83 s on 16 vCPUs (Intel Xeon).", "Our DFT code, r²SCAN single point, 2 runs (8 atoms): 8 s (36 k-points) and 12 s (150 k-points) on 4 vCPUs (AMD EPYC).", "Our DFT code, r²SCAN single point with band energies, 3 runs (8 atoms, 36 k-points): from 8 s (bands at 3 k-points) to 15 s (bands at 38 k-points) on 4 vCPUs (AMD EPYC), summing to 34 s.", "Our DFT code, HSE06 single point (8 atoms, 36 k-points): 43 s on 16 vCPUs (AMD EPYC).", "Our DFT code, r²SCAN single point with band energies (8 atoms, 4×4×4 k-mesh, bands at 4 k-points): 11 s on 4 vCPUs (AMD EPYC).", "Our DFT code, r²SCAN DFPT Γ-point phonons, permittivity and Born charges with their ground state (8 atoms, 4×4×4 k-mesh, further k-points of its own for the field's response): 37 s on 16 vCPUs (AMD EPYC).", "pydefect, finite-size charge corrections, 20 runs: 2 to 3 s each on 4 vCPUs, summing to 49 s.", "Its runs, timed or not, include those on the perfect crystal, and the semilocal search for the defect's structures."]}}